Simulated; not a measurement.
{"formula": "Sr2TiRuO6", "space_group": "I4/m", "property": "lattice thermal conductivity", "of": {"temperature_K": 600}, "method": {"name": "the phonons' Boltzmann equation with three-phonon, four-phonon and isotope scattering but none by electrons or spins, and wave-like tunnelling between branches, on forces from r²SCAN", "program": "The DFT code, phono3py 4.13 and FourPhonon 1.3, with our own scripts for the force constants", "known_error": "Our test against measurement left out runs that failed such a check."}, "notes": ["The crystal is taken as perfectly ordered, and any mixing of its elements on one kind of site, as in a solid solution, would usually lower the conductivity, and greatly if their masses differ widely.", "An element's sites are numbered in the order in which the structure lists them.", "The supercells' electrons are smeared by 0.2 eV, which weakens any anomaly that comes from the Fermi surface.", "Wavevectors q are in the reciprocal axes of the conventional cell.", "The remaining notes are on the crystal's structure and ground state.", "Without a U, r²SCAN can turn an insulating oxide or halide with moments into a metal.", "r²SCAN can give a metal moments that are too large, or that the real one lacks, and can choose the wrong order."], "caution": "Some of these results are doubtful; see the notes after them.", "values": {"conductivity_W_per_m_K": null}, "structure": {"cell": {"a": 5.53, "c": 7.845}, "sites": [["Sr", "4d", 0, 0.5, 0.25], ["Ti", "2a", 0, 0, 0], ["Ru", "2b", 0, 0, 0.5], ["O", "4e", 0, 0, 0.2487], ["O", "8h", 0.23, 0.2671, 0]], "relaxed_in": "r²SCAN", "starting_structure": "a calculated one from the Open Quantum Materials Database"}, "ground_state": {"method": "r²SCAN", "program": "dft", "energy_above_hull_meV_per_atom": 0, "magnetic_order": "ferromagnetic"}, "notes_on_the_results": {"notes": ["The conductivity isn't settled, since the fitted force constants miss the cubic forces by 25.7%, where the limit is 25%. That is a failure of the fit, which in a magnet or a metal can come of the electrons changing their state as the atoms move.", "The solution itself came to 2.43 W/(m K), as a mean over directions. That and the figures below may be far off, and count as no values. The force constants were fitted to the forces in 32 randomly displaced supercells, without the long-range forces of Born charges, which need a gap.", "By direction, the solution came to 2.32 W/(m K) in the plane of a and b, and 2.65 along c.", "The forces are those of the ferromagnetic state that was calculated, at 0 K. Heat that the spins carry is left out, and so is their scattering of phonons. That scattering would lower the lattice's part, above all where the spins are disordered. In r²SCAN the crystal has no gap, or one of under 0.1 eV. Heat that electrons carry, which is most of a good metal's, is left out, and so is their scattering of phonons. In our test, InAs, InSb and black phosphorus, whose calculated gaps are under 0.1 eV, came within 13% of their measured conductivities. Cu, TiC and θ-TaN came within 15% of the lattice's part in published calculations that have that scattering, but W was 4 times as high. Al was about 2 to 3.5 times as high as published even without it. TiN, HfN, TaC and NbC, which were checked for their high values, were 4 to 9 times as high as published lattice parts.", "The heat capacity is 3.25 MJ/(m³ K). In displacements as large as classical thermal motion's, the cubic forces are 20% of the harmonic ones. The strongest bonds set that figure, which says little of a loosely held atom. Over all the modes, most of which carry little heat, the phonons' widths are on average 6.8% of their frequencies. Four-phonon collisions make 23% of the scattering of those that carry the heat.", "Half of the heat is carried by phonons below 158 cm⁻¹, and nine tenths below 362, in a spectrum that reaches 805 and whose widest gap runs from 603 to 762. Half is carried by free paths of over 1.4 nm, in modes that hold 8.2% of the heat capacity. Half is carried by phonons that are faster than 3.2 km/s, and half by those that live longer than 0.42 ps. These medians follow whichever modes still carry the heat, so more scattering can raise them.", "By frequency, in steps of 50 cm⁻¹ from zero, the shares of the heat are 12, 24, 10, 21, 10, 6, 5, 6 and 3%, with 2% above 450. By branch, counted from the lowest at each wavevector, the first 6 carry 14, 17, 4, 4, 3 and 1%, and the other 24 together 58%.", "These are the 8 modes with the largest shares of the heat on this mesh of 810 wavevectors, each with its number of equivalent wavevectors, its frequency, speed and lifetime, and their joint share: branch 1 at q = (0, 0, 1/5), ×2, 33 cm⁻¹, 3.9 km/s, 11 ps, 1.8%; branch 2 at q = (0, 0, 1/5), ×2, 33 cm⁻¹, 3.9 km/s, 11 ps, 1.8%; branch 2 at q = (1/9, 1/9, 0), ×4, 38 cm⁻¹, 3.8 km/s, 7.0 ps, 1.5%; branch 2 at q = (1/9, 0, 0), ×4, 29 cm⁻¹, 4.2 km/s, 4.7 ps, 1.4%; branch 2 at q = (1/9, 0, 1/5), ×8, 44 cm⁻¹, 3.8 km/s, 2.8 ps, 1.4%; branch 1 at q = (1/9, 1/9, 1/5), ×8, 50 cm⁻¹, 3.7 km/s, 3.0 ps, 1.2%; branch 1 at q = (1/9, 0, 1/5), ×8, 43 cm⁻¹, 3.7 km/s, 2.5 ps, 1.2%; branch 4 at q = (1/9, 1/9, 0), ×4, 68 cm⁻¹, 6.4 km/s, 1.8 ps, 1.1%. The modes nearest Γ also stand for the longer waves that the mesh misses, so their shares, and those of the lowest frequencies, depend on the mesh. The four-phonon rates are sampled at random, so the lifetime and share of a mode that is scattered mostly that way can be far off.", "It would be 30% higher without four-phonon scattering, the same with one isotope of each element, and 3% lower by relaxation times, which treat every collision as resisting the flow. Tunnelling between modes gives 29% of it, or 0.70 W/(m K), which is left out of the shares of the heat above. Our own correction for the longest sound waves, which phono3py's mesh samples poorly, gives 4% of the conductivity. In grains of 100 nm, whose walls scatter every phonon, it is 2.35 W/(m K), or 97% as much. That includes 0.70 W/(m K) of tunnelling, which was calculated again with the walls' scattering added to the modes' widths. Of the heat in those grains, tunnelling aside, half is carried below 161 cm⁻¹ and nine tenths below 368, and the lowest three branches carry 32%. With tunnelling, the conductivity within such a grain is 2.26 W/(m K) along a, 2.26 along b and 2.53 along c. Tunnelling isn't calculated again for the mean values without four-phonon scattering and with one isotope of each element, but is held at 0.70 W/(m K).", "By the fitted force constants, the lowest optical mode at Γ is 36 cm⁻¹, with 99% of its kinetic energy on O (51% on O1 and 48% on O2); and the lowest mode of the waves that double the cell, at q = (1/2, 1/2, 0), is 49 cm⁻¹, with 82% of its kinetic energy on O (41% on O2 and 41% on O1) and 18% on Sr. Under 40 cm⁻¹ the fit can be off by tens of cm⁻¹, and can hide a weak instability. A mode can be low because its atoms are heavy, so these shares needn't show which atom is held most loosely.", "At 600 K its phonons are strongly damped. Heat then also shifts their frequencies, which is left out, and can change the value by a third or more.", "In its harmonic spectrum, by frozen waves, a mode at Γ or on the zone's boundary is too soft, beside the calculation's noise, to be sure of its frequency or that it's real.", "The remaining notes are on the crystal's structure and ground state.", "The crystal's relaxation began in space group P4_2/n with 40 atoms in the primitive cell, and ended within 0.03 Å of the higher symmetry of space group I4/m.", "The Ru ions lie on a symmetry axis and, by a rough count from the net moment, may have their d level partly filled, and no run started from a Jahn–Teller distortion that alternates from ion to ion. So r²SCAN could have missed a gap that needs such a distortion, or an order of the orbitals or charges.", "The ground state leaves out spin–orbit coupling, which is strong on Ru, and can change or remove the moments, and with them the order and any gap."]}, "run_times": {"this_property": ["Drawing of randomly displaced supercells: 3 s on 4 vCPUs (AMD EPYC).", "r²SCAN single point, 36 runs (spin-polarised): from 3.2 min (120 atoms, 18 k-points) to 13 min (200 atoms, 24 k-points) on 16 vCPUs (AMD EPYC), summing to 4.1 h.", "phono3py and FourPhonon, phonon Boltzmann transport with three-phonon scattering and randomly sampled four-phonon processes, after a fit of force constants to given forces (10 atoms, 810 three-phonon q-points): 3.0 min on 16 vCPUs (AMD EPYC).", "Together these used 66 vCPU-hours."]}}